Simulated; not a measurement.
{"formula": "Ti4ZnAl3", "space_group": "P4/mmm", "property": "relaxed structure and formation energy", "method": {"name": "r²SCAN", "program": "dft", "known_error": "On alloys and other crystals with few anions or none in our tests, it missed measured formation enthalpies by 0.05 eV per atom and volumes by 1.5% on average. Its competing phases and elements may have used any of our builds. Put on one zero, their energies agreed within 0.13 meV per atom in nine of ten, but about one magnetic run in fifty ended in another state."}, "notes": ["A learned potential took the relaxation's first steps, and DFT finished it. No distortion of lower symmetry was looked for, except any that an order of spins or orbitals brings, so the crystal may be unstable against one.", "The hull is built from a list of measured and predicted phases of these elements, in the same method. Most of those were relaxed by a learned potential and then loosely by DFT, which in a few left the potential's cell as it was.", "In our tests the cohesive energies of 22 transition metals missed by 0.4 eV per atom on average, and a compound carries its elements' errors in proportion.", "The states at the Fermi level are averaged over about 0.1 eV.", "A label such as Ti1 counts that element's sites, in the structure's order.", "The formation energy is relative to ω-Ti (lower in r²SCAN than its usual form), hcp Zn and fcc Al.", "Our list of phases has no other structure of this formula, so none was compared.", "r²SCAN can give a metal moments that are too large, or that the real one lacks, and can choose the wrong order."], "caution": "Some of these results are doubtful; see the notes after them.", "structure": {"cell": {"a": 2.808, "c": 16.169}, "sites": [["Ti", "2g", 0, 0, 0.1209], ["Ti", "2g", 0, 0, 0.3743], ["Zn", "1c", 0.5, 0.5, 0], ["Al", "1d", 0.5, 0.5, 0.5], ["Al", "2h", 0.5, 0.5, 0.2482]], "relaxed_in": "r²SCAN", "before_relaxation": {"source": "a calculated one from the Alexandria database", "space_group": "P4/mmm", "cell": {"a": 2.817, "c": 16.132}, "sites": [["Ti", "2g", 0, 0, 0.1223], ["Ti", "2g", 0, 0, 0.3725], ["Zn", "1c", 0.5, 0.5, 0], ["Al", "1d", 0.5, 0.5, 0.5], ["Al", "2h", 0.5, 0.5, 0.2466]]}}, "values": {"formation_energy_eV_per_atom": -0.401, "energy_above_hull_meV_per_atom": 0, "cohesive_energy_eV_per_atom": 4.27, "band_gap_eV": 0.0, "states_at_fermi_level_per_eV_per_atom": 0.58, "unenhanced_sommerfeld_coefficient_mJ_per_K2_per_mol_of_atoms": 1.37, "density_g_per_cm3": 4.4, "volume_Å3_per_atom": 15.94, "magnetic_order": "antiferromagnetic", "kind_of_order_is_decided_in_this_method": false, "net_moment_μB_per_formula_unit": 0.0, "dimensions_of_bonding": 3, "is_polar": false, "nearest_neighbours_Å": {"Ti–Zn": 2.79, "Al–Al": 2.81, "Ti–Ti": 2.81}, "neighbours": {"Ti1": "4 Zn at 2.79 Å, 4 Ti at 2.81 Å and 4 Al at 2.86 Å [cuboctahedron]", "Ti2": "4 Ti at 2.81 Å and 8 Al (4 at 2.84 and 4 at 2.85 Å) [cuboctahedron]", "Zn": "8 Ti at 2.79 Å and 4 Zn at 2.81 Å [cuboctahedron]", "Al1": "4 Al at 2.81 Å and 8 Ti at 2.84 Å [cuboctahedron]", "Al2": "4 Al at 2.81 Å and 8 Ti (4 at 2.85 and 4 at 2.86 Å) [cuboctahedron]"}, "lowest_mixture_of_other_formulas": [{"formula": "Ti3ZnAl2", "space_group": "P4/mmm", "share_of_atoms": 0.75, "formation_energy_eV_per_atom": -0.388, "structure_is_from": "Alexandria"}, {"formula": "TiAl", "space_group": "P4/mmm", "share_of_atoms": 0.25, "formation_energy_eV_per_atom": -0.444, "structure_is_from": "the Materials Project"}], "energy_above_that_mixture_meV_per_atom": 0}, "notes_on_the_results": {"notes": ["The relaxed crystal is itself among the listed phases, one from Alexandria.", "The magnetic order is undecided, since the lowest states are too close to rank with confidence."]}, "run_times": {"relaxation_and_ground_state": ["The learned potential PET-MAD, first guess at the structure, which DFT may not use (8 atoms): 11 s on 4 vCPUs (AMD EPYC).", "r²SCAN single point, 10 runs: from 7 s (8 atoms, 324 k-points, light settings) to 26 s (8 atoms, 676 k-points, spin-polarised) on 4 vCPUs (AMD EPYC), summing to 2.5 min.", "r²SCAN single point, 12 runs (spin-polarised): from 8 s (16 atoms, 200 k-points, light settings) to 62 s (32 atoms, 256 k-points) on 16 vCPUs (AMD EPYC), summing to 4.7 min.", "r²SCAN relaxation, 5 runs (spin-polarised): from 14 s (8 atoms, 676 k-points, 4 steps) to 44 s (32 atoms, 84 k-points, 6 steps) on 16 vCPUs (AMD EPYC), summing to 2.0 min.", "r²SCAN single point (16 atoms, 200 k-points, spin-polarised, light settings): 73 s on 16 vCPUs (AMD EPYC).", "r²SCAN single point with band energies (16 atoms, 512 k-points, bands at 134 k-points, spin-polarised): 31 s on 16 vCPUs (AMD EPYC).", "Together these used 2.4 vCPU-hours."]}}